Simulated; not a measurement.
{"formula": "Sc4CoAl", "space_group": "F-43m", "property": "Bader charges", "method": {"name": "r²SCAN, with Bader's analysis of the density", "program": "our DFT code", "known_error": "In our tests on over 100 crystals, our DFT code's and VASP's mean charges of an element differed by 0.01 e in the median, and by about 0.3 e at most, in perchlorates, where our DFT code's match a calculation with all the electrons."}, "notes": ["Sites are numbered by element in the order of the structure's list, and are given only where an element's atoms differ by 0.05 e or more.", "A Bader charge is not an oxidation state: in a salt it's usually smaller, and in an alloy it also counts how the atoms share the space.", "Our own script averages the atoms' charges, and gives any maximum of the density on a bond between two like atoms of a non-metal or metalloid to those atoms.", "Electrons between the atoms, as in an electride, count as an atom's unless the density has a maximum there.", "The remaining notes are on the crystal's structure and ground state.", "r²SCAN puts the magnetic metals Cr, Fe and Co too low in energy beside many of their compounds, so one that has been made can seem unstable, most of all where that element is among its competing phases."], "caution": "The crystal's structure or ground state is in some doubt; see the notes after the results.", "values": {"mean_charges_e": {"Sc": 1.16, "Co": -2.73, "Al": -1.69}, "charges_of_unlike_sites_e": {"Sc1": 1.29, "Sc2": 1.0, "Sc3": 1.22}, "mean_basin_volumes_Å3": {"Sc": 14.6, "Co": 30.0, "Al": 29.4}, "electrons_outside_the_atoms_per_formula_unit": 0.2}, "structure": {"cell": {"a": 12.419}, "sites": [["Sc", "16e", 0.1, 0.1, 0.1], ["Sc", "24f", 0.3101, 0, 0], ["Sc", "24g", 0.5579, 0.25, 0.25], ["Co", "16e", 0.8908, 0.8908, 0.8908], ["Al", "16e", 0.3297, 0.3297, 0.3297]], "relaxed_in": "r²SCAN", "starting_structure": "a calculated one from the Alexandria database"}, "ground_state": {"method": "r²SCAN", "program": "our DFT code", "energy_above_hull_meV_per_atom": 13, "magnetic_order": "ferrimagnetic", "kind_of_order_is_decided_in_this_method": false}, "notes_on_the_results": {"notes": ["The density has maxima away from the nuclei, whose 0.20 electrons per formula unit belong to no atom.", "The remaining notes are on the crystal's structure and ground state.", "The magnetic order is undecided, since the lowest states are too close to rank with confidence. DFT often gives a metal weak moments that the real one lacks, so this one's may not be real."]}, "run_times": {"this_property": ["Our DFT code, r²SCAN single point with Bader charges (24 atoms, 6×6×6 k-mesh, spin-polarised): 79 s on 16 vCPUs (AMD EPYC)."]}}